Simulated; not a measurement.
{"material": "LaAl₀.₅Sc₀.₅O₃/KNb₀.₇₅Sb₀.₂₅O₃ on LaAl₀.₅Sc₀.₅O₃(001)", "family": "junctions of perovskite oxides", "design": {"substrate": "LaAl0.5Sc0.5O3", "face": "001", "first": "LaAl0.5Sc0.5O3", "second": "KNb0.75Sb0.25O3"}, "junction": "LaAl₀.₅Sc₀.₅O₃/KNb₀.₇₅Sb₀.₂₅O₃ on LaAl₀.₅Sc₀.₅O₃(001)", "structure": "perovskite", "substrate": "LaAl₀.₅Sc₀.₅O₃", "face": "(001)", "method": {"program": "dft", "version": "0.2.0 for most permittivities and relaxations of superlattices", "settings": "PAW at 520 eV. Each layer is relaxed in r²SCAN as a strained bulk crystal. Its band edges are those of a dielectric-dependent hybrid, which is PBE0 with its share of exact exchange set once to the inverse of the layer's electronic permittivity in r²SCAN. r²SCAN adds the shifts from a finer k-mesh and from spin–orbit coupling. The potentials at the atoms of an r²SCAN superlattice line up the two layers, whose middles are held while the interfaces relax, and the barriers are the mean of its two interfaces'."}, "check_against_measurements": {"summary": "The barrier for holes was compared with five measured junctions (Schafranek et al., 2011; Treske et al., 2015; Baniecki et al., 2017; Kim et al., 2019; Hoffmann et al., 2026), which are too few for a verdict. Two of the five are photoemission values that their authors think 0.3 and 0.4 eV too small, and two more junctions were left out since laboratories disagree. Its mean error was 0.58 eV in a value, more than the measured values' mean size of 0.34 eV, and 0.43 eV in a change between two junctions, which beats predicting no change (0.73 eV) only through one of the five. Two barriers calculated as 1.1 eV were measured as 0.16 and 0.30 eV, and one calculated as −0.54 eV as 0.15 eV. HSE06, which hadn't been chosen beforehand, did better on the same five, with 0.37 eV in a value and 0.16 eV in a change. The barrier for electrons did worse than predicting no change, with a mean error of 1.2 eV on six junctions, whose values were derived from valence offsets and gaps, or from tunnelling fits that their authors call underestimates (Kim et al., 2017 and 2019; Cho et al., 2021). Alloys and the gaps are unchecked.", "properties": {"barrier for holes": {"bar": "missed, with too few cases, an error in a change of 0.43 eV, against a bar of 0.35 and 0.73 for predicting no change, and an error in a value of 0.58 eV, against a bar of 0.17", "least_change_taken_as_resolved": "0.75 eV"}}, "failed": {"barrier for electrons": "an error in a change of 0.83 eV, against a bar of 0.13 and 0.27 for predicting no change"}}, "warnings": "An alloy is one small ordered cell, the interfaces are undoped, and the atoms don't vibrate. Whether a layer could be grown, or would relax its strain, separate or take another structure, is untested. Each bulk layer keeps a centre of inversion, so a ferroelectric is calculated unpolarised. The superlattice's free planes can polarise. In five junctions with a titanate, barring their moves in the plane changed the r²SCAN line-up by up to 0.05 eV. Relaxed in the DFT code's r²SCAN, eleven alloys' lattice constants lay from 0.1% below to 0.8% above the interpolated ones, so an alloy's strains can be out by that much. Two B cations in equal amounts are in rock-salt order, whose gap may be far from a random alloy's. The layers share an AO plane at one interface and a BO₂ plane at the other, and the barriers are the mean of the two. Those planes leave no charge even where the cations' valences differ, so any electron gas is left out.", "definitions": "The barrier for electrons is the second layer's conduction edge less the first's, and that for holes is the first's valence edge less the second's. Of the four methods, the last is the result, and the only one that the check against measurements speaks of. The substrate only sets the lattice in the plane. Strain is positive under tension, against a lattice that in an alloy is interpolated linearly between calculated ones.", "barriers_from_the_first_layer_into_the_second_eV": {"r²SCAN": {"electrons": -3.126, "holes": 0.388}, "HSE06": {"electrons": -3.304, "holes": 0.399}, "dielectric-dependent hybrid": {"electrons": -3.34, "holes": 0.282}, "that hybrid with spin–orbit coupling": {"electrons": -3.351, "holes": 0.279}}, "calculated_alignment": "staggered (type II)", "layers": [{"material": "LaAl₀.₅Sc₀.₅O₃", "is_an_ordered_model_of_an_alloy": true, "strains_along_the_cell_vectors_in_the_plane_percent": [0.0, 0.0], "principal_strains_in_the_plane_percent": [0.0, 0.0], "strain_along_the_growth_percent": 0.07, "mean_bonds_A": {"Al–O": 1.919, "Sc–O": 2.08}, "mean_B_O_B_angles_degrees": {"in the plane": 158.4, "across the plane": 156.2}, "electronic_permittivity_r2scan": 4.55, "share_of_exact_exchange": 0.22, "orbitals_of_the_edges_r2scan": {"valence": {"O 2p": 0.953, "La 5p": 0.021, "La 5d": 0.021}, "conduction": {"O 2p": 0.031, "Sc 3d": 0.364, "La 5d": 0.08, "La 4f": 0.521}}, "gap_eV": {"r²SCAN": 4.839, "HSE06": 5.918, "dielectric-dependent hybrid": 6.395, "that hybrid with spin–orbit coupling": 6.399}, "structure_before_relaxing_A": {"symbols": ["O", "O", "O", "O", "O", "O", "O", "O", "O", "O", "O", "O", "Al", "Sc", "Sc", "Al", "La", "La", "La", "La"], "cell": [[5.548, 0.0, 0.0], [0.0, 5.548, 0.0], [0.0, 0.0, 7.846]], "positions": [[1.2483, 1.5257, -0.196151], [4.0223, 1.2483, 0.196151], [1.5257, 4.2997, -0.196151], [4.2997, 4.0223, 0.196151], [0.277398, 0.0, 1.9615], [2.496602, 2.774, 1.9615], [1.2483, 1.5257, 4.119151], [4.0223, 1.2483, 3.726849], [1.5257, 4.2997, 4.119151], [4.2997, 4.0223, 3.726849], [-0.277398, 0.0, 5.8845], [3.051398, 2.774, 5.8845], [0.0, 0.0, 0.0], [2.774, 2.774, 0.0], [0.0, 0.0, 3.923], [2.774, 2.774, 3.923], [2.774, 0.0, 1.9615], [0.0, 2.774, 1.9615], [2.774, 0.0, 5.8845], [0.0, 2.774, 5.8845]]}, "structure_after_relaxing_A": {"symbols": ["O", "O", "O", "O", "O", "O", "O", "O", "O", "O", "O", "O", "Al", "Sc", "Sc", "Al", "La", "La", "La", "La"], "cell": [[5.548, 0.0, 0.0], [0.0, 5.548, 0.0], [0.038639, 0.0, 7.851215]], "positions": [[1.213009, 1.486229, 7.542552], [4.079433, 1.183917, 0.306341], [1.507206, 4.364083, 7.544874], [4.373629, 4.061771, 0.308663], [0.416712, 0.065029, 1.880535], [2.376608, 2.839029, 2.045072], [1.324752, 1.590083, 4.231948], [3.96769, 1.287771, 3.616944], [1.618948, 4.260229, 4.234271], [4.261886, 3.957917, 3.619267], [5.169927, -0.065029, 5.97068], [3.210031, 2.708971, 5.806143], [0.0, -0.0, 0.0], [2.774, 2.774, -0.0], [0.019319, -0.0, 3.925608], [2.793319, 2.774, 3.925608], [2.818776, -0.12662, 1.969348], [-0.025457, 2.64738, 1.95626], [2.767863, 0.12662, 5.881867], [0.064095, 2.90062, 5.894955]]}}, {"material": "KNb₀.₇₅Sb₀.₂₅O₃", "is_an_ordered_model_of_an_alloy": true, "strains_along_the_cell_vectors_in_the_plane_percent": [-1.63, -1.63], "principal_strains_in_the_plane_percent": [-1.63, -1.63], "strain_along_the_growth_percent": 0.61, "mean_bonds_A": {"Nb–O": 1.977, "Sb–O": 1.975}, "mean_B_O_B_angles_degrees": {"in the plane": 180.0, "across the plane": 180.0}, "electronic_permittivity_r2scan": 4.99, "share_of_exact_exchange": 0.201, "orbitals_of_the_edges_r2scan": {"valence": {"O 2p": 0.999}, "conduction": {"Nb 4d": 1.0}}, "gap_eV": {"r²SCAN": 2.101, "HSE06": 3.012, "dielectric-dependent hybrid": 3.336, "that hybrid with spin–orbit coupling": 3.327}, "structure_before_relaxing_A": {"symbols": ["O", "O", "O", "O", "O", "O", "O", "O", "O", "O", "O", "O", "Nb", "Nb", "Nb", "Sb", "K", "K", "K", "K"], "cell": [[5.548, 0.0, 0.0], [0.0, 5.548, 0.0], [0.0, 0.0, 8.055096]], "positions": [[1.2483, 1.5257, -0.201382], [4.0223, 1.2483, 0.201382], [1.5257, 4.2997, -0.201382], [4.2997, 4.0223, 0.201382], [0.277394, 0.0, 2.013774], [2.496606, 2.774, 2.013774], [1.2483, 1.5257, 4.22893], [4.0223, 1.2483, 3.826167], [1.5257, 4.2997, 4.22893], [4.2997, 4.0223, 3.826167], [-0.277394, 0.0, 6.041322], [3.051394, 2.774, 6.041322], [0.0, 0.0, 0.0], [2.774, 2.774, 0.0], [0.0, 0.0, 4.027548], [2.774, 2.774, 4.027548], [2.774, 0.0, 2.013774], [0.0, 2.774, 2.013774], [2.774, 0.0, 6.041322], [0.0, 2.774, 6.041322]]}, "structure_after_relaxing_A": {"symbols": ["O", "O", "O", "O", "O", "O", "O", "O", "O", "O", "O", "O", "Nb", "Nb", "Nb", "Sb", "K", "K", "K", "K"], "cell": [[5.548, 0.0, 0.0], [0.0, 5.548, 0.0], [2.1e-05, 1.9e-05, 8.024331]], "positions": [[1.387014, 1.387673, 8.024335], [4.160361, 1.387002, -5e-06], [1.38766, 4.161017, 8.024336], [4.161006, 4.160346, -4e-06], [-3e-06, -9e-06, 2.005798], [2.774076, 2.773985, 2.006612], [1.387933, 1.387896, 4.012159], [4.160136, 1.387946, 4.012175], [1.387884, 4.160073, 4.012156], [4.160088, 4.160124, 4.012172], [5.548024, 2.8e-05, 6.018532], [2.773945, 2.774035, 6.017718], [0.0, 0.0, -0.0], [2.774, 2.774, -0.0], [1e-05, 1e-05, 4.012165], [2.77401, 2.77401, 4.012165], [2.774009, -7e-06, 2.001647], [6e-05, 2.773995, 2.00165], [2.774012, 2.7e-05, 6.022684], [-3.9e-05, 2.774024, 6.022681]]}}], "superlattice": {"thicknesses_A": {"KNb₀.₇₅Sb₀.₂₅O₃": 22.1, "LaAl₀.₅Sc₀.₅O₃": 25.5}, "atoms_held": [1, 3, 6, 8, 11, 14, 17, 20, 23, 26, 29, 31, 34, 36, 39, 42, 45, 48, 51, 53, 56, 59, 63, 66, 70, 73, 76, 79, 82, 85, 89, 92, 95, 98, 102, 105, 108, 111, 115, 118], "structure_before_relaxing_A": {"symbols": ["O", "O", "O", "O", "O", "O", "O", "O", "O", "O", "O", "O", "O", "O", "O", "O", "O", "O", "O", "O", "O", "O", "O", "O", "O", "O", "O", "O", "O", "O", "O", "O", "O", "Nb", "Nb", "Nb", "Nb", "Nb", "Nb", "Nb", "Nb", "Sb", "Sb", "Sb", "K", "K", "K", "K", "K", "K", "K", "K", "K", "K", "K", "O", "O", "O", "O", "O", "O", "O", "O", "O", "O", "O", "O", "O", "O", "O", "O", "O", "O", "O", "O", "O", "O", "O", "O", "O", "O", "O", "O", "O", "O", "O", "O", "O", "O", "O", "O", "O", "O", "O", "Al", "Al", "Al", "Sc", "Sc", "Sc", "Sc", "Sc", "Sc", "Sc", "Al", "Al", "Al", "La", "La", "La", "La", "La", "La", "La", "La", "La", "La", "La", "La", "La"], "cell": [[5.548, 0.0, 0.0], [0.0, 5.548, 0.0], [0.125634, 5.2e-05, 47.583359]], "positions": [[1.386993, 1.387654, 4e-06], [1.387014, 1.387673, 8.024335], [1.387035, 1.387692, 16.048666], [4.160382, 1.387021, 8.024326], [4.160403, 1.38704, 16.048657], [1.387639, 4.160998, 5e-06], [1.38766, 4.161017, 8.024336], [1.387681, 4.161036, 16.048667], [4.161027, 4.160365, 8.024327], [4.161048, 4.160384, 16.048658], [5.547997, 5.547991, 2.005798], [5.548018, 5.54801, 10.030129], [5.548039, 2.9e-05, 18.05446], [2.774076, 2.773985, 2.006612], [2.774097, 2.774004, 10.030943], [2.774118, 2.774023, 18.055274], [1.387933, 1.387896, 4.012159], [1.387954, 1.387915, 12.03649], [1.387975, 1.387934, 20.060821], [4.160136, 1.387946, 4.012175], [4.160157, 1.387965, 12.036506], [4.160178, 1.387984, 20.060837], [1.387884, 4.160073, 4.012156], [1.387905, 4.160092, 12.036487], [1.387926, 4.160111, 20.060818], [4.160088, 4.160124, 4.012172], [4.160109, 4.160143, 12.036503], [4.16013, 4.160162, 20.060834], [5.548024, 2.8e-05, 6.018532], [5.548045, 4.7e-05, 14.042863], [2.773945, 2.774035, 6.017718], [2.773966, 2.774054, 14.042049], [2.773987, 2.774073, 22.06638], [0.0, -0.0, 0.0], [5.548021, 1.9e-05, 8.024331], [5.548042, 3.8e-05, 16.048662], [2.774021, 2.774019, 8.024331], [2.774042, 2.774038, 16.048662], [5.54801, 1e-05, 4.012165], [5.548031, 2.9e-05, 12.036496], [5.548052, 4.8e-05, 20.060827], [2.77401, 2.77401, 4.012165], [2.774031, 2.774029, 12.036496], [2.774052, 2.774048, 20.060827], [2.774009, 5.547993, 2.001647], [2.77403, 1.2e-05, 10.025978], [2.774051, 3.1e-05, 18.050309], [5.54806, 2.773995, 2.00165], [5.548081, 2.774014, 10.025981], [5.548102, 2.774033, 18.050312], [2.774012, 2.7e-05, 6.022684], [2.774033, 4.6e-05, 14.047015], [5.547961, 2.774024, 6.022681], [5.547982, 2.774043, 14.047012], [5.548003, 2.774062, 22.071343], [1.184088, 1.486281, 23.721051], [1.222727, 1.486281, 31.572266], [1.261366, 1.486281, 39.423481], [4.089151, 1.183969, 24.336055], [4.12779, 1.183969, 32.18727], [4.166429, 1.183969, 40.038485], [4.079433, 1.183917, 0.306341], [1.478285, 4.364135, 23.723373], [1.516924, 4.364135, 31.574588], [1.555563, 4.364135, 39.425803], [4.383347, 4.061823, 24.338377], [4.421986, 4.061823, 32.189592], [4.460625, 4.061823, 40.040807], [4.373629, 4.061771, 0.308663], [0.42643, 0.065081, 25.910249], [0.465069, 0.065081, 33.761464], [0.503708, 0.065081, 41.612679], [2.386326, 2.839081, 26.074786], [2.424965, 2.839081, 33.926001], [2.463604, 2.839081, 41.777216], [1.33447, 1.590135, 28.261662], [1.373109, 1.590135, 36.112877], [1.411748, 1.590135, 43.964092], [3.977408, 1.287823, 27.646658], [4.016047, 1.287823, 35.497873], [4.054686, 1.287823, 43.349088], [1.628666, 4.260281, 28.263985], [1.667305, 4.260281, 36.1152], [1.705944, 4.260281, 43.966415], [4.271604, 3.957969, 27.648981], [4.310243, 3.957969, 35.500196], [4.348882, 3.957969, 43.351411], [5.141006, 5.483023, 22.149179], [5.179645, 5.483023, 30.000394], [5.218284, 5.483023, 37.851609], [5.256923, 5.483023, 45.702824], [3.219749, 2.709023, 29.835857], [3.258388, 2.709023, 37.687072], [3.297027, 2.709023, 45.538287], [5.557718, 5.2e-05, 24.029714], [5.596357, 5.2e-05, 31.880929], [5.634996, 5.2e-05, 39.732144], [2.783718, 2.774052, 24.029714], [2.822357, 2.774052, 31.880929], [2.860996, 2.774052, 39.732144], [2.774, 2.774, -0.0], [5.577037, 5.2e-05, 27.955322], [5.615676, 5.2e-05, 35.806537], [5.654315, 5.2e-05, 43.657752], [2.803037, 2.774052, 27.955322], [2.841676, 2.774052, 35.806537], [2.880315, 2.774052, 43.657752], [2.828494, 5.421432, 25.999062], [2.867133, 5.421432, 33.850277], [2.905772, 5.421432, 41.701492], [5.532261, 2.647432, 25.985974], [5.5709, 2.647432, 33.837189], [5.609539, 2.647432, 41.688404], [2.738942, 0.126672, 22.060366], [2.777581, 0.126672, 29.911581], [2.81622, 0.126672, 37.762796], [2.854859, 0.126672, 45.614011], [5.621813, 2.900672, 29.924669], [0.112452, 2.900672, 37.775884], [0.151091, 2.900672, 45.627099]]}, "structure_after_relaxing_A": {"symbols": ["O", "O", "O", "O", "O", "O", "O", "O", "O", "O", "O", "O", "O", "O", "O", "O", "O", "O", "O", "O", "O", "O", "O", "O", "O", "O", "O", "O", "O", "O", "O", "O", "O", "Nb", "Nb", "Nb", "Nb", "Nb", "Nb", "Nb", "Nb", "Sb", "Sb", "Sb", "K", "K", "K", "K", "K", "K", "K", "K", "K", "K", "K", "O", "O", "O", "O", "O", "O", "O", "O", "O", "O", "O", "O", "O", "O", "O", "O", "O", "O", "O", "O", "O", "O", "O", "O", "O", "O", "O", "O", "O", "O", "O", "O", "O", "O", "O", "O", "O", "O", "O", "Al", "Al", "Al", "Sc", "Sc", "Sc", "Sc", "Sc", "Sc", "Sc", "Al", "Al", "Al", "La", "La", "La", "La", "La", "La", "La", "La", "La", "La", "La", "La", "La"], "cell": [[5.548, 0.0, 0.0], [0.0, 5.548, 0.0], [0.125634, 5.2e-05, 47.583359]], "positions": [[1.188699, 1.496493, -0.374079], [1.387014, 1.387673, 8.024335], [1.391073, 1.385641, 16.027479], [4.160382, 1.387021, 8.024326], [4.159712, 1.389116, 16.062016], [1.49606, 4.362686, -0.390534], [1.38766, 4.161017, 8.024336], [1.387856, 4.152824, 16.032133], [4.161027, 4.160365, 8.024327], [4.156945, 4.155184, 16.068313], [5.645046, 5.556627, 2.013418], [5.548018, 5.54801, 10.030129], [5.603546, 0.001902, 18.042701], [2.680374, 2.783681, 2.090735], [2.774097, 2.774004, 10.030943], [2.711088, 2.757542, 18.05955], [1.377287, 1.375543, 4.090627], [1.387954, 1.387915, 12.03649], [1.479876, 1.295009, 20.201769], [4.162916, 1.38018, 4.02558], [4.160157, 1.387965, 12.036506], [4.200148, 1.397499, 19.991637], [1.368906, 4.163031, 4.092005], [1.387905, 4.160092, 12.036487], [1.400392, 4.151895, 20.163882], [4.159484, 4.170122, 4.026653], [4.160109, 4.160143, 12.036503], [4.124402, 4.199835, 19.976816], [5.529418, 0.000313, 6.042983], [5.548045, 4.7e-05, 14.042863], [2.787126, 2.773737, 6.031247], [2.773966, 2.774054, 14.042049], [2.932409, 2.797501, 21.96196], [-0.051938, 0.010543, 0.087134], [5.548021, 1.9e-05, 8.024331], [5.551237, -0.000693, 16.068646], [2.774021, 2.774019, 8.024331], [2.768826, 2.77175, 16.022961], [5.552593, -0.002033, 4.076958], [5.548031, 2.9e-05, 12.036496], [5.530379, -0.01426, 20.108137], [2.764504, 2.772645, 4.024378], [2.774031, 2.774029, 12.036496], [2.787162, 2.760176, 20.026569], [2.776023, 5.536209, 2.05335], [2.77403, 1.2e-05, 10.025978], [2.774863, -0.004824, 18.031467], [5.521464, 2.757887, 2.055676], [5.548081, 2.774014, 10.025981], [5.546686, 2.772456, 18.039529], [2.774893, -0.000427, 6.041063], [2.774033, 4.6e-05, 14.047015], [5.542838, 2.773114, 6.041312], [5.547982, 2.774043, 14.047012], [5.581482, 2.747117, 22.159539], [1.445131, 1.227009, 23.863746], [1.222727, 1.486281, 31.572266], [1.269641, 1.481828, 39.405972], [4.245259, 1.272996, 24.250594], [4.12779, 1.183969, 32.18727], [4.172693, 1.193858, 40.013154], [3.990344, 1.159747, 0.01196], [1.416595, 4.24273, 23.890516], [1.516924, 4.364135, 31.574588], [1.549121, 4.357041, 39.40805], [4.237533, 4.226001, 24.271054], [4.421986, 4.061823, 32.189592], [4.451544, 4.07111, 40.01709], [4.411362, 3.977147, 0.005454], [0.371869, 0.033146, 25.952364], [0.465069, 0.065081, 33.761464], [0.501187, 0.063523, 41.555529], [2.433908, 2.802635, 26.087056], [2.424965, 2.839081, 33.926001], [2.467675, 2.843867, 41.738197], [1.309768, 1.622641, 28.249696], [1.373109, 1.590135, 36.112877], [1.402776, 1.592227, 43.877354], [3.95117, 1.255891, 27.680161], [4.016047, 1.287823, 35.497873], [4.051997, 1.290847, 43.305266], [1.673348, 4.294774, 28.23864], [1.667305, 4.260281, 36.1152], [1.700839, 4.267182, 43.884329], [4.323437, 3.911608, 27.652692], [4.310243, 3.957969, 35.500196], [4.350052, 3.955147, 43.315342], [5.355656, 5.517672, 22.031037], [5.183447, 5.475698, 30.007671], [5.218284, 5.483023, 37.851609], [5.297618, 5.505881, 45.578948], [3.213702, 2.714322, 29.838735], [3.258388, 2.709023, 37.687072], [3.249069, 2.70445, 45.482072], [5.611266, -0.029343, 24.087724], [5.596357, 5.2e-05, 31.880929], [5.633146, 0.002068, 39.703855], [2.788666, 2.737418, 24.055209], [2.822357, 2.774052, 31.880929], [2.862343, 2.775812, 39.710667], [2.758799, 2.804218, 0.05097], [5.571006, 0.010268, 27.967463], [5.615676, 5.2e-05, 35.806537], [5.663914, 0.000343, 43.56663], [2.818606, 2.774717, 27.960679], [2.841676, 2.774052, 35.806537], [2.866133, 2.782038, 43.610599], [2.805011, 5.45731, 26.006687], [2.867133, 5.421432, 33.850277], [2.902259, 5.425234, 41.657529], [5.556632, 2.701047, 25.94701], [5.5709, 2.647432, 33.837189], [5.614843, 2.653724, 41.646251], [2.777683, -0.044114, 22.313881], [2.778393, 0.135908, 29.916125], [2.81622, 0.126672, 37.762796], [2.865435, 0.157009, 45.52334], [5.622365, 2.910005, 29.918841], [0.112452, 2.900672, 37.775884], [0.099106, 2.894064, 45.533081]]}}, "run_times": ["r²SCAN relaxation of a strained layer in the DFT code, 4 runs (20 atoms): 24 to 56 s each on 16 vCPUs (AMD EPYC, Intel Xeon).", "r²SCAN bands and permittivity of a strained layer in the DFT code (20 atoms): 53 s on 16 vCPUs (AMD EPYC).", "r²SCAN, HSE06, dielectric-dependent hybrid and spin–orbit levels of a strained layer in the DFT code, 2 runs (20 atoms): 132 to 181 s each on 16 vCPUs (AMD EPYC, Intel Xeon).", "r²SCAN bands and permittivity of a strained layer in the DFT code (20 atoms): 401 s on 16 vCPUs (Intel Xeon).", "r²SCAN relaxation of the superlattice (120 atoms): 375 s on 16 vCPUs (Intel Xeon)."]}